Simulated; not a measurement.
{"title": "A matched pair for the selective deposition of Ru: Ru(EtCp)(NC₄H₄), with no inhibitor, on Pt(111) and on SiO₂", "precursor": "Ru(EtCp)(NC₄H₄) [(ethylcyclopentadienyl)(pyrrolyl)ruthenium]", "co-reactant": "H₂ [hydrogen]", "series": ["Selective deposition: Ru(EtCp)(NC₄H₄) [(ethylcyclopentadienyl)(pyrrolyl)ruthenium], with no inhibitor, on two surfaces. The first is each member in turn, and the second is amorphous SiO₂ with 4.1 OH per nm²", "Selective deposition: each precursor, with no inhibitor, on two surfaces. The first is bare Pt(111), and the second is amorphous SiO₂ with 4.1 OH per nm²"], "method": "Plane-wave PAW DFT, on periodic slabs. Learned potentials quenched any glass and proposed the poses and paths, and r²SCAN+rVV10 refined the lowest, so it gives the structures, bond lengths and charges. The other functionals' energies are single points on those structures, with hybrids only where the slab has a gap. A lower pose or path may exist, and only a few sorts of first reaction were searched.", "known_errors": "Such calculations failed our test of whether they predict a measured selectivity. A kinetic rule, which we fixed beforehand, turned their energies into a call of growth on one surface, on the other, or with no selectivity. It was right for 22 of 50 published cases (44%), where always saying “no selectivity” is right for 25. Of the 25 selective cases it got 6 and had 3 backwards, and it called 9 of the other 25 selective. Where all the functionals agreed it was right for 19 of 38. On 24 further cases it got 11, as does that same guess. This tests the slabs, the energies and that rule together, and says nothing of any one energy's accuracy. The simpler comparisons of rates that are given here weren't tested themselves, and neither they nor the methods' agreement should be read as a forecast of whether or where a film grows. Each surface is one small, ideal patch, which is taken to stay as it is. A rate is that of the most reactive site that was found, however scarce, so a face with few such sites can seem as reactive as one with many. Steps, grain boundaries, dirt, later reactions, the precursor's decomposition in the gas and the growth of nuclei are left out, so a ratio of first steps' rates isn't a film's selectivity. This method's transition states missed our check against measurements: r²SCAN+rVV10 put 18 of 19, mostly of small molecules on silicon and metals, lower against the gas than experiments do, and was off by 0.38 eV on average (76% of their mean size, or 3.7 decades in a rate at 250 °C), and rev-vdW-DF2 by 0.30 eV (59%). A second check judged r²SCAN+rVV10's mean errors by pass marks that we fixed beforehand. Its measurements are mostly of small molecules, and its desorptions mostly of weakly bound ones, near 200 K. The 55 free-energy barriers to desorption from metals were 22% off, mostly too high, which passes, but is no better than guessing one value for all (rev-vdW-DF2 was 30% off, mostly too low, and misses). Without Au and Ag r²SCAN+rVV10's error is 32%, which would miss. The 31 on bare oxides and graphite were 18% off, which passes (rev-vdW-DF2 was 29% off, and misses). The 20 prefactors of desorption were 1.5 decades off, mostly too high, which only just passes, but is no better than guessing one value for all. The 16 free-energy barriers to a first reaction on metals were 26% off, mostly too low, which misses (rev-vdW-DF2 was 26% off, mostly too low, and misses). The 14 free-energy barriers to a layer's decomposition on metals were 51% off, mostly too high, which misses, and is no better than guessing one value for all (rev-vdW-DF2 was 50% off, and misses). The worst was four times too high, in a perfect layer that left its fragments no free site, and 3 more layers gave no value. The 10 chances that a precursor reacts at a collision were 4.2 decades off, too high in 8, which misses, and is no better than guessing one value for all (rev-vdW-DF2 was 4.0 decades off, too high in 8, and misses). About half of those references are our estimates from the dose that saturates a face, whereas the calculation is for its best site. The 12 chances that H₂ or CH₄ reacts at a collision with a metal were 1.6 decades off, too high in 12, which passes (rev-vdW-DF2 was 1.0 decades off, too high in 10, and passes). The 43 full layers' densities were 27% off, which misses. On metals the outcome was right for 42 of 43 molecules that react on heating, and 18 of 27 that leave whole, which misses. Another 5 of its slowest cases hadn't ended. No rate was checked for a precursor of Mo, Ru or Hf, on a native oxide, or for any precursor on a layer. The SiO₂ slab isn't in its lowest form. The values here count from the slab as it was prepared, unless they say otherwise.", "definitions": "Energies are electronic ones, in eV, with no zero-point term. A binding energy, a top and a reaction energy count from the surface and the molecule apart, and are negative where they lie lower. A reaction's top is its highest saddle, or what stands in for one, and its products may lie higher still. Its barrier is that top above the whole molecule's bound state, as it's given. No barrier was searched between that state and the gas or a path's start, so the desorption barrier is taken as the binding's size. A reaction's values are those of the site where its path was followed, and its product may lie lower at another. A table of the fastest reaction's rates takes each method's own fastest at each temperature. A star marks what is bound to the surface, and ·H a molecule or ligand that has taken up a hydrogen.", "rates": {"about": "Rates are by transition-state theory, from each named method's energies on r²SCAN+rVV10's structures, with a value for each temperature. The spread is the range of the methods' logarithms. rev-vdW-DF2 and optB88-vdW are close kin, so their agreement shows little. Gases are ideal, with their translation, rigid rotation, symmetry number and spin. Calculated vibrations are r²SCAN+rVV10's harmonic ones, of the whole molecule and of the surface's light atoms that it engages. A small imaginary one counts as real, and any under 50 cm⁻¹ is raised to that. Estimated vibrations come from a rule of ours, which turns a gas's rigid motions into soft vibrations and is fitted to calculated ones, so their prefactors are only typical ones. On 919 calculated states, most of them outside that fit, it misses the free energy's thermal part by 12% on average (about 13-fold in a rate at 280 °C), and by far more with bulky ligands, so it's shifted to match a like calculated state where there is one. Where H₂ meets a precursor's fragment, the estimate for a top or an added product is instead the median of the like calculated ones, which misses those by 7% on average. Every site is taken to cover 0.2 nm², to match the calculated one, to ignore its neighbours and to trap each molecule that strikes it while it's empty. Desorption follows from that by detailed balance. “At once” marks a constant over kT/h, about 10¹³ s⁻¹, where this theory fails and no spread is given. A reaction's rate is how fast an unreacted site is converted for good, if that were its only reaction. A product can fall back until its by-product leaves, or until a further step uses it up, which is assumed to take a second. Only the time that a site spends unreacted is counted, so a rate can exceed that step's. A reaction with no barrier, whose product lies below the bound molecule, is taken straight from the gas, with no wait as that molecule, so its rate is an upper limit. An H atom that splits off an arriving molecule on a metal is assumed not to return. The rate includes the wait for a molecule, so it can't exceed the collisions, and methods that all reach that limit may still differ on the barrier. Tunnelling, other conformers and a weakly bound molecule's free gliding are left out, so the spread isn't the whole error. These are single steps on an ideal face, and not rates of growth.", "celsius": [150, 250, 350], "pressures_Pa": {"precursor": 10, "co-reactant": 100}}, "surfaces": {"Pt(111)": {"is": "bare Pt(111)", "work_function_eV": {"r²SCAN+rVV10": 5.82}}, "SiO₂": {"is": "amorphous SiO₂ with 4.1 OH per nm²", "note": "This is one patch of 1.5 nm² of one glass, whose sites differ from each other and from other patches'. It has strained small rings, and hollows about 5 Å deep.", "slab's_band_edges_from_the_vacuum_eV": {"r²SCAN+rVV10": {"highest_filled": -8.15, "lowest_empty": -1.93}, "HSE06-D3(BJ)": {"highest_filled": -9.09, "lowest_empty": -1.75}}}}, "precursor_on_the_clean_surfaces": {"Pt(111)": {"cell": "1.07 nm², 64 atoms before the gas, 3×3 k-points and 570 eV", "doubts": ["Some of these results are doubtful; see the notes after them."], "whole_molecule": {"held_by": "1 bond between its N and the face's Pt", "shortest_distances_Å": {"its N to the face's Pt": 2.04}, "bader_charge_of_the_bound_molecule_e": 0.24, "binding_energy_eV": {"r²SCAN+rVV10": -2.33, "rev-vdW-DF2": -1.94, "optB88-vdW": -2.1, "spread": "0.39 eV (17%)"}, "vibrations": "calculated", "desorption": {"log10_prefactor_per_second_at_250_C": 18.5, "log10_rate_constant_per_second": {"r²SCAN+rVV10": [-8.3, -3.2, 0.3], "rev-vdW-DF2": [-3.7, 0.6, 3.4], "optB88-vdW": [-5.5, -0.9, 2.2], "spread": [4.6, 3.8, 3.1]}}}, "fastest_reaction_by_r²SCAN+rVV10_at_250_C": {"equation": "Ru(EtCp)(NC₄H₄) → C₁₁H₁₂NRu* + H*, by C–H scission", "doubts": ["Some of these results are doubtful; see the notes after them."], "sort": "scission of one of its C–H bonds", "lengths_at_its_top_Å": {"C–H, parting": 1.56}, "bader_charge_of_the_gas's_atoms_at_its_end_e": 0.22, "reaction_energy_eV": {"r²SCAN+rVV10": -3.06, "rev-vdW-DF2": -2.42, "optB88-vdW": -2.43, "spread": "0.64 eV (21%)"}, "vibrations": "calculated", "notes_on_the_results": {"doubts": ["Its reaction energy is that of a lower form of the product, to which no way was calculated."]}}, "other_reactions": [{"equation": "Ru(EtCp)(NC₄H₄) → Ru(EtCp)* + NC₄H₄*", "doubts": ["Some of these results are doubtful; see the notes after them."], "r²SCAN+rVV10": {"reaction_energy_eV": -2.99}, "notes_on_the_results": {"doubts": ["Its reaction energy is that of a lower form of the product, to which no way was calculated."]}}, {"equation": "Ru(EtCp)(NC₄H₄) → Ru(NC₄H₄)* + EtCp*", "doubts": ["Some of these results are doubtful; see the notes after them."], "r²SCAN+rVV10": {"reaction_energy_eV": -2.86}, "notes_on_the_results": {"doubts": ["On its path the molecule comes near its periodic image, so the values include that contact."]}}], "notes_on_the_results": {"doubts": ["The lowest pose, at -3.62 eV in r²SCAN+rVV10, has one of the molecule's own bonds open. It isn't taken as the bound molecule, as a reaction's path opens such a bond on its way. That can be easy, and a molecule that settles in that pose is held more firmly, and may face higher barriers, than is given.", "The program warned of the electronic state or energy of the bound molecule (unconfirmed nonmagnetic state)."]}}, "SiO₂": {"cell": "1.45 nm², 101 atoms before the gas, 1×1 k-points and 540 eV", "whole_molecule": {"held_by": "2 hydrogen bonds between its N and the face's H", "shortest_distances_Å": {"its N to the face's H": 1.61}, "bader_charge_of_the_bound_molecule_e": 0.1, "binding_energy_eV": {"r²SCAN+rVV10": -1.49, "rev-vdW-DF2": -1.44, "optB88-vdW": -1.76, "HSE06-D3(BJ)": -1.63, "ωB97M-V": -1.49, "spread": "0.32 eV (21%)"}, "vibrations": "calculated", "desorption": {"log10_prefactor_per_second_at_250_C": 18.8, "log10_rate_constant_per_second": {"r²SCAN+rVV10": [2.0, 5.2, 7.4], "rev-vdW-DF2": [2.6, 5.7, 7.8], "optB88-vdW": [-1.1, 2.7, 5.3], "HSE06-D3(BJ)": [0.4, 3.9, 6.3], "ωB97M-V": [2.0, 5.3, 7.4], "spread": [3.7, 3.0, 2.5]}}}, "fastest_reaction_by_r²SCAN+rVV10_at_250_C": {"equation": "O–H* + Ru(EtCp)(NC₄H₄) → O–Ru(EtCp)* + pyrrole", "doubts": ["Its rate, and any one energy for its whole equation, let the by-product leave as the product takes its settled form, which has more bonds to the face. No barrier to that was searched for, so the rate is an upper limit."], "sort": "exchange of its NC₄H₄ with the face's O–H", "lengths_at_its_top_Å": {"O–H, parting": 1.65, "H–N, forming": 1.05, "Ru–O, forming": 2.64}, "reaction_energy_with_the_by_product_in_the_gas_eV": {"r²SCAN+rVV10": 0.42, "rev-vdW-DF2": 0.45, "optB88-vdW": 0.11, "HSE06-D3(BJ)": 0.37, "ωB97M-V": 0.42, "spread": "0.34 eV (81%)"}, "vibrations": "calculated", "log10_prefactor_per_second_at_250_C": 12.6, "notes_on_the_results": {"doubts": ["A path with a saddle 0.73 eV lower was passed over, for its poorer product or its other stages."]}}, "other_reactions": [{"equation": "O–H* + Ru(EtCp)(NC₄H₄) → O–Ru(NC₄H₄)* + EtCpH", "doubts": ["Its rate, and any one energy for its whole equation, let the by-product leave as the product takes its settled form, which has more bonds to the face. No barrier to that was searched for, so the rate is an upper limit.", "Some of these results are doubtful; see the notes after them."], "r²SCAN+rVV10": {"reaction_energy_with_the_by_product_in_the_gas_eV": 1.74}, "notes_on_the_results": {"doubts": ["Another proposed path, which might be lower, came to nothing in DFT."]}}]}}, "co_reactant_on_the_clean_surface": {"Pt(111)": {"cell": "1.07 nm², 64 atoms before the gas, 3×3 k-points and 570 eV", "doubts": ["Some of these results are doubtful; see the notes after them."], "whole_molecule": {"held_by": "no bond or hydrogen bond, going by distances", "shortest_distances_Å": {"its H to the face's Pt": 2.55}, "bader_charge_of_the_bound_molecule_e": -0.01, "binding_energy_eV": {"r²SCAN+rVV10": -0.08, "rev-vdW-DF2": -0.05, "optB88-vdW": -0.07, "spread": "0.03 eV"}, "vibrations": "calculated", "desorption": {"log10_prefactor_per_second_at_250_C": 11.1, "log10_rate_constant_per_second": {"r²SCAN+rVV10": [11.1, 11.1, 11.1], "rev-vdW-DF2": [11.4, 11.4, 11.3], "optB88-vdW": [11.2, 11.2, 11.2], "spread": [0.3, 0.3, 0.2]}}}, "fastest_reaction_by_r²SCAN+rVV10_at_250_C": {"equation": "H₂ → H* + H* (one of its paths)", "doubts": ["Some of these results are doubtful; see the notes after them."], "sort": "a reaction in which its H–H bond parts", "bader_charge_of_the_gas's_atoms_at_its_end_e": -0.01, "reaction_energy_eV": {"r²SCAN+rVV10": -1.05, "rev-vdW-DF2": -0.78, "optB88-vdW": -0.69, "spread": "0.36 eV (34%)"}, "vibrations": "calculated", "notes_on_the_results": {"doubts": ["No barrier was found on the path to its product. By r²SCAN+rVV10 at 250 °C its H could return within a second, so its rate holds only if that H is carried off."]}}, "log10_rate_of_the_fastest_reaction_per_site_per_second": {"r²SCAN+rVV10": [6.3, 6.2, 6.2], "rev-vdW-DF2": [6.3, 6.2, 6.2], "optB88-vdW": [6.3, 6.2, 6.2], "spread": [0.0, 0.0, 0.0]}, "other_reactions": [{"equation": "H₂ → H* + H* (one of its paths)", "doubts": ["Some of these results are doubtful; see the notes after them."], "r²SCAN+rVV10": {"top_eV": -0.06, "reaction_energy_eV": -1.05}, "notes_on_the_results": {"doubts": ["Its saddle is very loose, or another motion's."]}}], "notes_on_the_results": {"doubts": ["The program warned of the electronic state or energy of the bound molecule (unconfirmed nonmagnetic state)."]}}}, "comparison": {"about": "These are calculated steps on ideal slabs, and no forecast of whether or where a film grows, even where the methods agree. A rule that we built on such steps called 22 of 50 published cases of selective deposition rightly (44%), where always saying “no selectivity” gets 25. What follows comes from the same states as the rates above. The precursor's uptake is how often an empty site gains it for at least a second. Where the bound molecule stays that long, every collision is assumed to count, less any that a calculated saddle before that state turns back. Otherwise it's the collisions times the chance of its likeliest reaction that leaves its central atom there. It has a range where a product can fall back or carry that atom off, or where the whole molecule, if it ignored its neighbours, would fill most sites but leaves within a second, as the further step that uses that state up takes a second or no time. Where r²SCAN+rVV10 has a by-product leave within that second, its calculated exit is the further step, and gives no range.", "log10_of_the_precursor's_uptake_on_Pt(111)_over_that_on_SiO₂": {"r²SCAN+rVV10": ["0.0 to 5.6", 4.6, 4.0], "rev-vdW-DF2": ["0.0 to 5.9", 4.8, 4.2], "optB88-vdW": [0.0, "0.0 to 1.6", 1.5], "spread": [5.9, 4.8, 2.7]}, "at_250_C": "By r²SCAN+rVV10, on Pt(111) the precursor binds by 2.3 eV and stays, and is assumed to be taken up at every collision, which is an upper limit, as any barrier on its way in is left out. On SiO₂ the precursor is taken up by reacting (O–H* + Ru(EtCp)(NC₄H₄) → O–Ru(EtCp)* + pyrrole), at about 10^0 s⁻¹. On SiO₂ part of that reaction's way has no calculated top, so the rate may be too high. On SiO₂ that reaction may have an easier way than the one that is given, so the rate may be too low. Its calculated uptake is at least tenfold faster on Pt(111) by r²SCAN+rVV10 and rev-vdW-DF2, but left undecided between the two by optB88-vdW. It's over 1 s⁻¹ on both by optB88-vdW."}, "run_times": {"about": "Measured hours of all the calculations that this pair draws on, most of which other records share. A card is a GPU.", "programs": ["dft", "dft", "PET-MAD-S 1.6.0", "dft-python", "simple-dftd3 1.7"], "r²SCAN+rVV10": {"core_hours": 1874.22}, "rev-vdW-DF2": {"core_hours": 134.53}, "optB88-vdW": {"core_hours": 139.27}, "HSE06-D3(BJ)": {"core_hours": 53.7}, "ωB97M-V": {"core_hours": 298.14, "card_hours": 0.01}, "searches, and other runs": {"core_hours": 378.58, "card_hours": 0.16}}}